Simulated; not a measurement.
{"formula": "Tl5Hg2I4Br5", "space_group": "I4/mcm", "property": "phonon spectrum", "method": {"name": "harmonic phonons by finite displacements in r²SCAN+rVV10", "program": "The DFT code for the forces and phonopy 4.13 for the interpolation, with our own scripts for the force constants and sums", "known_error": "In our tests of r²SCAN on insulators without moments, the highest optical frequency at Γ, without any longitudinal shift, was typically 1.3% from the measured one (91 crystals) and the entropy at 298 K 1.2% (62), with nine in ten within about 6 and 4%, but one soft polar mode was 30% too low."}, "notes": ["The force constants are from frozen waves at 3 distinct wavevectors, on a superlattice that is at least 12 Å across.", "The LO–TO splitting is from Born charges and ε∞ found by perturbation theory with r²SCAN.", "The optical frequencies at Γ are without the shift of the longitudinal modes.", "The sums over the modes are given whether or not the crystal survives to each temperature, and leave out anharmonicity and thermal expansion.", "An instability between the calculated wavevectors could be missed, as could a weak one to a uniform strain.", "The Debye temperature is that of a Debye spectrum with the same mean frequency, and can lie far from the usual one, which rests on the sound waves.", "The dispersion's lines are in the reciprocal axes of the conventional cell, and run from Γ up to the wave that doubles the primitive cell. A point with * is interpolated, which is least sure for the lowest branches, and can make a real mode imaginary. At ζ = 0 the longitudinal modes have their shift for that direction. Only the lowest and the highest modes are listed, and … stands for the rest.", "Wavevectors q are in the reciprocal axes of the conventional cell.", "The vibrations are calculated without spin–orbit coupling, which can shift them with such heavy atoms.", "The remaining notes are on the crystal's structure and ground state.", "Without spin–orbit coupling, the gap in r²SCAN+rVV10 of a halide of Tl or Pb is typically about 10% too narrow.", "With spin–orbit coupling a gap in r²SCAN+rVV10 is usually too narrow, so it needn't be nearer the real one than the gap without."], "caution": "The crystal's structure or ground state is in some doubt; see the notes after the results.", "structure": {"cell": {"a": 8.524, "c": 30.334}, "sites": [["Tl", "4a", 0, 0, 0.25], ["Tl", "8f", 0, 0, 0.1084], ["Tl", "8h", 0.148, 0.648, 0], ["Hg", "8g", 0, 0.5, 0.1408], ["I", "16l", 0.1927, 0.6927, 0.1891], ["Br", "4c", 0, 0, 0], ["Br", "16l", 0.1583, 0.6583, 0.425]], "relaxed_in": "r²SCAN+rVV10", "starting_structure": "a measured one from the Crystallography Open Database"}, "values": {"has_imaginary_modes": false, "highest_frequency_cm-1": 151, "optical_frequencies_at_gamma_cm-1": [17, 17, 21, 21, 23, 24, 24, 27, 27, 28, 28, 28, 28, 29, 31, 31, 32, 33, 33, 34, 34, 34, 34, 35, 35, 35, 37, 37, 38, 39, 39, 39, 42, 44, 45, 45, 47, 47, 47, 50, 50, 51, 52, 53, 53, 54, 55, 55, 56, 56, 58, 59, 60, 60, 61, 61, 61, 64, 64, 65, 71, 72, 74, 74, 74, 74, 80, 80, 87, 87, 89, 89, 94, 95, 95, 99, 99, 112, 112, 119, 119, 129, 132, 133, 133, 136, 136, 138, 138, 138, 143, 143, 150], "highest_longitudinal_frequency_at_gamma_cm-1": 151, "frequencies_at_zone_boundary_cm-1": {"q = (0, 0, 1)": [9, 9, 14, 14, 20, 21, 21, 22, 24, 24, 26, 27, 27, 27, 27, 30, 30, 31, 31, 32, 32, 32, 33, 34, 34, 35, 35, 35, 35, 36, 37, 37, 37, 38, 38, 45, 45, 47, 49, 49, 49, 50, 50, 51, 52, 52, 53, 54, 54, 55, 56, 56, 56, 57, 59, 61, 61, 61, 61, 61, 64, 64, 65, 71, 72, 73, 73, 75, 75, 81, 82, 87, 87, 89, 89, 94, 94, 99, 99, 104, 112, 112, 119, 119, 129, 133, 133, 134, 135, 138, 138, 138, 143, 143, 150, 151], "q = (1/2, 1/2, 0)": [21, 21, 22, 23, 24, 24, 24, 24, 24, 25, 25, 26, 27, 27, 28, 28, 28, 29, 29, 30, 32, 32, 32, 35, 35, 36, 37, 37, 37, 39, 39, 39, 41, 42, 42, 42, 43, 44, 45, 45, 46, 46, 50, 50, 50, 50, 52, 54, 54, 54, 54, 55, 58, 58, 58, 59, 59, 59, 59, 60, 64, 64, 64, 64, 74, 74, 78, 78, 85, 85, 86, 86, 88, 88, 89, 90, 90, 91, 104, 105, 113, 113, 117, 117, 131, 131, 133, 133, 135, 137, 137, 137, 141, 142, 146, 146]}, "dispersion_cm-1": {"(ζ, 0, 0)": {"ζ = 0": [0, 0, 0, 17, 17, 21, 21, 23, 24, 24, 27, 27, 28, 28, 28, 28, 29, 31, 31, 32, 33, 33, "…", 138, 138, 143, 143, 144, 150], "ζ = 1/2*": [15, 17, 18, 19, 20, 22, 22, 24, 24, 25, 26, 27, 28, 28, 30, 30, "…", 139, 142, 143, 144, 144], "ζ = 1": [9, 9, 14, 14, 20, 21, 21, 22, 24, 24, 26, 27, 27, 27, 27, 30, 30, 31, 31, 32, 32, 32, 33, "…", 138, 138, 138, 143, 143, 150, 151]}, "(ζ, ζ, 0)": {"ζ = 0": [0, 0, 0, 17, 17, 21, 21, 23, 24, 24, 27, 27, 28, 28, 28, 28, 29, 31, 31, 32, 33, 33, "…", 138, 138, 143, 143, 144, 150], "ζ = 1/4*": [13, 14, 19, 20, 21, 21, 24, 25, 25, 27, 27, 27, 28, 28, 29, "…", 139, 141, 143, 145, 146], "ζ = 1/2": [21, 21, 22, 23, 24, 24, 24, 24, 24, 25, 25, 26, 27, 27, 28, 28, "…", 137, 137, 137, 141, 142, 146, 146]}, "(0, 0, ζ)": {"ζ = 0": [0, 0, 0, 17, 17, 21, 21, 23, 24, 24, 27, 27, 28, 28, 28, 28, 29, 31, 31, 32, 33, 33, 34, 34, 34, 34, 35, 35, "…", 138, 138, 138, 143, 143, 150, 151], "ζ = 1/2*": [5, 5, 12, 16, 16, 21, 21, 23, 24, 24, 27, 27, 27, 27, 29, 29, 30, 31, 31, 32, 32, 32, 34, "…", 138, 138, 138, 143, 143, 150, 151], "ζ = 1": [9, 9, 14, 14, 20, 21, 21, 22, 24, 24, 26, 27, 27, 27, 27, 30, 30, 31, 31, 32, 32, 32, 33, "…", 138, 138, 138, 143, 143, 150, 151]}}, "density_of_states": {"bin_width_cm-1": 10, "percent_of_modes": [0, 4, 13, 17, 12, 12, 8, 5, 6, 5, 1, 3, 2, 7, 4, 0]}, "mean_frequency_cm-1": 64, "mean_frequency_by_element_cm-1": {"Tl": 39, "Hg": 60, "I": 68, "Br": 86}, "debye_temperature_of_the_mean_frequency_K": 122, "widest_gap_cm-1": 7, "branch_groups": [{"branches": 80, "range_cm-1": [0, 105], "kinetic_energy_percent": {"Tl": 37, "Br": 29, "I": 23, "Hg": 11}}, {"branches": 4, "range_cm-1": [112, 123], "kinetic_energy_percent": {"Br": 88}}, {"branches": 12, "range_cm-1": [129, 151], "kinetic_energy_percent": {"I": 48, "Br": 30, "Hg": 22}}], "zero_point_energy_meV_per_atom": 11.9, "vibrational_free_energy_meV_per_atom": {"50 K": 8, "100 K": -5, "200 K": -49, "298 K": -104, "600 K": -318, "1000 K": -662}, "vibrational_entropy_J_per_K_mol_atoms": {"50 K": 17.9, "100 K": 32.5, "200 K": 48.9, "298 K": 58.7, "600 K": 76.1, "1000 K": 88.8}, "isochoric_heat_capacity_J_per_K_mol_atoms": {"50 K": 18.6, "100 K": 22.9, "200 K": 24.4, "298 K": 24.7, "600 K": 24.9, "1000 K": 24.9}, "isochoric_specific_heat_at_298_K_J_per_g_K": 0.169, "mean_on_site_force_constant_N_per_m": {"Tl": 22, "Hg": 67, "I": 47, "Br": 39}, "rms_displacement_along_one_axis_at_298_K_Å": {"Tl": 0.195, "Hg": 0.196, "I": 0.178, "Br": 0.164}, "rms_displacement_along_one_axis_at_0_K_Å": {"Tl": 0.05, "Hg": 0.048, "I": 0.052, "Br": 0.054}, "rms_displacement_by_axis_at_298_K_Å": {"Tl": {"c": 0.2, "perpendicular to c": 0.192}, "Hg": {"c": 0.169, "perpendicular to c": 0.208}, "I": {"c": 0.184, "perpendicular to c": 0.176}, "Br": {"c": 0.161, "perpendicular to c": 0.165}}}, "ground_state": {"method": "r²SCAN+rVV10", "program": "dft", "energy_above_hull_meV_per_atom": 0, "magnetic_order": "none"}, "notes_on_the_results": {"notes": ["The zone's boundary is listed only where a wave doubles the cell. The softest mode there has 50% of its kinetic energy on Tl, 22% on Br and 20% on Hg, and moves the atoms mostly perpendicular to c.", "The remaining notes are on the crystal's structure and ground state.", "The ground state's band edges weren't searched for again with spin–orbit coupling, so its gap with that may be too wide."]}, "run_times": {"this_property": ["r²SCAN+rVV10 single point, 44 runs: from 25 s (32 atoms, 32 k-points) to 3.8 min (64 atoms, 16 k-points) on 16 vCPUs, summing to 66 min.", "r²SCAN DFPT permittivity and Born charges with their ground state (32 atoms, 25 k-points, further k-points of its own for the field's response): 2.0 min on 16 vCPUs (Intel Xeon).", "phonopy, phonon spectrum and thermal properties from given force constants (32 atoms): 7 s on 4 vCPUs (AMD EPYC).", "phonopy, phonon density of states from given force constants (32 atoms): 3 s on 4 vCPUs (AMD EPYC).", "phonopy, phonon dispersion from given force constants (32 atoms): 2 s on 4 vCPUs (AMD EPYC).", "Together these used 18 vCPU-hours."]}}